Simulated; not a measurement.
{"formula": "Sr2TiO4", "space_group": "I4/mmm", "property": "an insulator's band gap by Slater's half-occupation idea, a semilocal stand-in for GW", "method": {"name": "the DFT-1/2 method, starting from the crystal as relaxed in r²SCAN", "program": "VASP 6.6.1; Quantum ESPRESSO 7.5 for the free atoms' tabulated potentials", "run_in": "PBEsol-1/2", "in_general": "Ferreira, Marques and Teles's method (2008) adds to PBEsol the change in an atom's potential on losing half an electron, cut off to give the widest gap. It is self-consistent, without spin–orbit coupling. Against Tran and Blaha's measured gaps (2017), ours average 0.3 eV too wide for 32 semiconductors (at worst 1.0), and too narrow for five wide-gap oxides (0.5), seven wide-gap halides (1.0), and copper(I) oxide and halides (0.9). Quantum ESPRESSO's atomic code gives that change in the potential, and VASP the levels. Our own scripts trim the change, add it to the PAW data, choose the shells and radii, and find the band edges.", "caveats": ["Its base functional and its rule for d shells were kept here partly because the alternatives overshot measured gaps further, and this crystal may have been among those compared."]}, "structure": {"cell": {"a": 3.889, "c": 12.586}, "sites": [["Sr", "4e", 0, 0, 0.3547], ["Ti", "2a", 0, 0, 0], ["O", "4c", 0, 0.5, 0], ["O", "4e", 0, 0, 0.1578]], "relaxed_in": "r²SCAN", "starting_structure": "a measured one from the Crystallography Open Database"}, "values": {"band_gap_in_PBEsol-1/2_in_eV": 3.38, "excess_of_the_least_direct_gap_over_the_band_gap_in_PBEsol-1/2_in_eV": 0.2}, "notes_on_the_results": {"notes": ["Band gap in PBEsol-1/2, by VASP, on the structure that r²SCAN gave: 3.38 eV, indirect, from the zone-boundary point k = (0.5, 0.5, 0) to Γ. The least direct gap is 3.58 eV, at Γ. Here k is in the reciprocal axes of the conventional cell.", "In plain PBEsol, the valence top's projection on the atoms' orbitals is 97% O p. Half an electron was taken from O 2p.", "The radius was scanned on a coarser k-mesh, where plain PBEsol gives a gap of 1.98 eV. With O 2p's potential cut off at 1.24, 1.45 and 1.70 Å, the gap is 3.20, 3.38 and 3.14 eV, so 1.43 Å was taken, at the peak of a curve through those.", "With the correction, the projection is 98% O p at the valence top, and 95% Ti d at the conduction bottom.", "Band gap in r²SCAN itself, by our DFT code in the ground state: 2.43 eV, indirect, from the zone-boundary point k = (0.5, 0.5, 0) to Γ."]}, "run_times": {"this_calculation": ["VASP, PBEsol-1/2 ground state and band-edge search, with the coarser runs that choose the correction (7 atoms, 100 k-points): 57 s on 16 vCPUs (AMD EPYC)."]}}